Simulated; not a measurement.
{"formula": "KSn2VBr8", "space_group": "P-1", "property": "magnetic ground state among collinear orders", "method": {"name": "r²SCAN+U+rVV10 (U = 1 eV on V)", "program": "dft", "known_error": "On oxides and halides with a U in our tests, it told rightly whether a magnet has a net moment or is an antiferromagnet in 158 of 184, missed measured ordered moments by 0.3 μB on average, and gave an order to 10 of 11 that really have none. Its competing phases and elements may have used any of our builds. Put on one zero, their energies agreed within 0.13 meV per atom in nine of ten, but about one magnetic run in fifty ended in another state."}, "notes": ["The moments are spins alone, and a site's is that within a sphere whose radius is about 0.4 of its atom's shortest bond.", "The values with spin–orbit coupling rest on a further run, with no atom moved and the spins started along c. All the others leave it out.", "In our tests on five chlorides and bromides, the gap in r²SCAN with a U was up to 1.5 eV too narrow."], "caution": "Some of these results are doubtful; see the notes after them.", "structure": {"cell": {"a": 6.895, "b": 6.857, "c": 8.537, "alpha": 89.02, "beta": 71.88, "gamma": 97.88}, "sites": [["K", "1a", 0, 0, 0], ["Sn", "2i", 0.3506, 0.4467, 0.2681], ["V", "1b", 0, 0, 0.5], ["Br", "2i", 0.1012, 0.7008, 0.6113], ["Br", "2i", 0.2268, 0.2119, 0.6317], ["Br", "2i", 0.2527, 0.5495, -0.0083], ["Br", "2i", 0.3191, 0.0395, 0.227]], "relaxed_in": "r²SCAN+U+rVV10 (U = 1 eV on V)", "starting_structure": "a calculated one from the Alexandria database"}, "values": {"magnetic_order": "antiferromagnetic", "kind_of_order_is_decided_in_this_method": false, "net_moment_μB_per_formula_unit": 0.0, "site_moments_μB": {"V": [1.85, -1.85]}, "with_spin_orbit": {"sizes_of_spin_moments_μB": {"V": 1.85}}, "without_it_on_the_same_k_points": {"sizes_of_spin_moments_μB": {"V": 1.85}}, "list_of_orders": [{"order": "the ground state's order (spins opposed in all of the V–V pairs at 6.86 Å, all at 6.90 Å and all at 8.54 Å)", "energy_meV_per_magnetic_atom": -0.3}, {"order": "spins opposed in all of the V–V pairs at 6.86 Å, none at 6.90 Å and all at 8.54 Å", "energy_meV_per_magnetic_atom": -0.3}, {"order": "spins opposed in all of the V–V pairs at 6.86 Å, all at 6.90 Å and none at 8.54 Å", "energy_meV_per_magnetic_atom": -0.3}, {"order": "spins opposed in all of the V–V pairs at 6.86 Å, none at 6.90 Å and none at 8.54 Å", "energy_meV_per_magnetic_atom": -0.2}, {"order": "parallel spins", "energy_meV_per_magnetic_atom": 0}]}, "ground_state": {"method": "r²SCAN+U+rVV10", "program": "dft", "energy_above_hull_meV_per_atom": 54}, "notes_on_the_results": {"notes": ["By their coarse meshes of k-points, the list's energies can be several meV off.", "The lowest orders that were compared lie within 1 meV per magnetic atom of each other, so in this method the crystal would order only below about 10 K, if at all, unless other pairs of spins couple more strongly.", "The crystal's relaxation moved far from the starting structure.", "The magnetic order is undecided, since the lowest states are too close to rank with confidence. One of them has a net moment of 2.0 μB per formula unit, and the values are for another. Spins are opposed in all of the V–V pairs at 6.86 Å and in all at 6.90 Å. The spins form alternating (1 −1 1) layers, 4.8 Å apart. With its spins parallel, the net moment is 2.00 μB per formula unit, which counts the spin outside the spheres too.", "This is the lowest state found from 13 collinear starts. The list's distances and energies, per V, are from rougher runs with fewer k-points, on the structure relaxed from parallel spins. With the full k-points, and relaxed only where that promised a gain, this state lies 0.3 meV per V below parallel spins. Relaxing this order promised next to no gain, so its structure is the one to which the parallel start relaxed. The gap depends on the order: in r²SCAN+U+rVV10 and on the same k-points, another state, with a net moment of 2.0 μB per formula unit, has a gap that is 0.18 eV narrower. The list leaves out further states, from 0.0 up.", "The electrons with a U may settle in several states, and this is the lowest that a search found in this cell."]}}